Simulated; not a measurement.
{"formula": "MnPu2N2Te2", "space_group": "C2/m", "property": "Bader charges", "method": {"name": "r²SCAN, with Bader's analysis of the density", "program": "our DFT code", "known_error": "In our tests on over 100 crystals, our DFT code's and VASP's mean charges of an element differed by 0.01 e in the median, and by about 0.3 e at most, in perchlorates, where our DFT code's match a calculation with all the electrons."}, "notes": ["A Bader charge is not an oxidation state: in a salt it's usually smaller, and in an alloy it also counts how the atoms share the space.", "Our own script averages the atoms' charges, and gives any maximum of the density on a bond between two like atoms of a non-metal or metalloid to those atoms.", "Electrons between the atoms, as in an electride, count as an atom's unless the density has a maximum there.", "The values leave out spin–orbit coupling.", "The remaining notes are on the crystal's structure and ground state.", "A partly filled 5f shell has several states in r²SCAN, and a calculation can end in one that is up to 0.1 eV per atom above the lowest, with another gap and another ranking of the magnetic orders. In our tests, r²SCAN's volumes for metals with moments on plutonium ran from 6% too small to 10% too large.", "The ground state's moments on plutonium are the spins alone, without the orbital moments that spin–orbit coupling brings. The real moments on plutonium, and their order, may be quite different, and in many such metals they vanish.", "DFT can miss strong correlation in the 5f bands of plutonium, so the real states at the Fermi level may be quite different.", "r²SCAN can give a metal moments that are too large, or that the real one lacks, and can choose the wrong order."], "structure": {"cell": {"a": 11.431, "b": 3.899, "c": 7.612, "beta": 122.35}, "sites": [["Mn", "2a", 0, 0, 0], ["Pu", "4i", 0.1931, 0, 0.7771], ["N", "4i", 0.1926, 0, 0.0695], ["Te", "4i", 0.4295, 0, 0.6631]], "relaxed_in": "r²SCAN", "starting_structure": "a calculated one from the Alexandria database"}, "values": {"mean_charges_e": {"Mn": 1.22, "Pu": 1.84, "N": -1.51, "Te": -0.94}, "mean_basin_volumes_Å3": {"Mn": 11.6, "Pu": 19.2, "N": 12.8, "Te": 33.9}}, "ground_state": {"method": "r²SCAN", "program": "our DFT code", "energy_above_hull_meV_per_atom": 0, "magnetic_order": "ferromagnetic"}, "run_times": {"this_property": ["Our DFT code, r²SCAN single point with Bader charges (7 atoms, 675 k-points, spin-polarised): 81 s on 16 vCPUs (Intel Xeon)."]}}